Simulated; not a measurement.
{"formula": "Pu2Se3", "space_group": "Pnma", "property": "band gap", "method": {"name": "HSE06, without phonons or spin–orbit coupling", "program": "dft", "known_error": "We have no test on such magnets, and in our tests on four magnetic dioxides of actinides HSE06 missed the measured gap by 0.3 eV on average."}, "notes": ["HSE06 with spin–orbit coupling isn't set up here for magnets.", "Spin–orbit coupling, which is left out, splits a partly filled f shell, and may change this gap markedly.", "The remaining notes are on the crystal's structure and ground state.", "A partly filled 5f shell has several states in r²SCAN, and a calculation can end in one that is up to 0.1 eV per atom above the lowest, with another gap and another ranking of the magnetic orders.", "r²SCAN puts the filled 5f levels of plutonium too high and the empty ones too low, which can close a gap, and then makes its magnetic order unreliable.", "r²SCAN+rVV10 can give a metal moments that are too large, or that the real one lacks, and can choose the wrong order."], "caution": "The crystal's structure or ground state is in some doubt; see the notes after the results.", "values": {"band_gap_eV": 0.45, "gap_type": "direct", "valence_top_at": "Γ", "conduction_bottom_at": "Γ", "least_direct_gap_eV": 0.45, "band_gap_with_spin_orbit_eV": null}, "structure": {"cell": {"a": 11.268, "b": 4.092, "c": 11.104}, "sites": [["Pu", "4c", 0.0072, 0.25, 0.1863], ["Pu", "4c", 0.1894, 0.25, 0.5081], ["Se", "4c", 0.1211, 0.25, 0.9466], ["Se", "4c", 0.2707, 0.25, 0.1998], ["Se", "4c", 0.4491, 0.25, 0.8716]], "relaxed_in": "r²SCAN+rVV10", "starting_structure": "a calculated one from the Materials Project"}, "ground_state": {"method": "r²SCAN+rVV10", "program": "dft", "energy_above_hull_meV_per_atom": 0, "band_gap_eV": 0.0, "band_gap_with_spin_orbit_eV": 0.0, "magnetic_order": "ferromagnetic", "kind_of_order_is_decided_in_this_method": false}, "notes_on_the_results": {"notes": ["Both edges belong to the majority spin.", "The remaining notes are on the crystal's structure and ground state.", "The ground state's moments on plutonium are the spins alone, without the orbital moments that spin–orbit coupling brings. The real moments on plutonium, and their order, may be quite different, or they may vanish.", "The magnetic order is undecided, since the lowest states are too close to rank with confidence.", "The ground state's bands, in r²SCAN+rVV10, touch or overlap only slightly, and that functional can close a real gap.", "Spin–orbit coupling takes the ground state's density of states at the Fermi level from 0.05 to 0.37 per eV per atom."]}, "run_times": {"this_property": ["HSE06 single point with band energies, 3 runs (20 atoms, 32 k-points, spin-polarised): from 24 min to 47 min (both of those: bands at 3 k-points) on 32 vCPUs (AMD EPYC), summing to 1.9 h.", "PBEsol+U single point, 2 runs (20 atoms, 6 k-points, spin-polarised): 41 s to 2.6 min each on 4 vCPUs (AMD EPYC).", "PBEsol+U search for the lowest filling of the orbitals (20 atoms, 6 k-points, spin-polarised, light settings): 8.1 min on 4 vCPUs (AMD EPYC).", "Together these used 63 vCPU-hours."]}}